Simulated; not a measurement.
{"formula": "ZrTiNi2Sn2", "space_group": "Pm", "property": "Mössbauer parameters", "of": {"nucleus": "119Sn"}, "method": {"name": "r²SCAN", "program": "dft", "known_error": "In our tests its isomer shifts missed 27 measured ones by 0.12 mm/s on average, and its splittings were typically a quarter off, and too large for tin(II)."}, "notes": ["The parameters are for atoms at rest. Velocities are for the γ ray of 23.87 keV. The splitting has the sign of eQVzz, for the excited level's tabulated quadrupole moment Q of −132 mb (Stone, IAEA, INDC(NDS)-0833, 2021). A site's number counts its element's sites in the structure's order.", "The isomer shift is against CaSnO₃ or SnO₂, from the density at the nucleus by a straight line that is fitted to the measured shifts of 27 sites. How well it ranks similar crystals hasn't been tested.", "Spin–orbit coupling is left out, which can move the gradients at and beside Sn. In our tests it moved some heavy elements' by next to nothing, and Bi's in Bi₂Se₃ by over half.", "Where the asymmetry is near 1, the signs and Vzz's axis say little.", "The remaining notes are on the crystal's structure and ground state.", "In an intermetallic compound, boride, carbide or silicide of a transition metal, the gap in r²SCAN can be too wide as well as too narrow."], "structure": {"cell": {"a": 8.508, "b": 4.253, "c": 12.756, "beta": 109.45}, "sites": [["Zr", "1a", 0, 0, 0], ["Zr", "1a", 0.25, 0, 0.5004], ["Zr", "1a", 0.5008, 0, 0.0019], ["Zr", "1b", 0.1253, 0.5, 0.7502], ["Ti", "1a", 0.7484, 0, 0.4987], ["Ti", "1b", 0.3758, 0.5, 0.2516], ["Ti", "1b", 0.6238, 0.5, 0.7486], ["Ti", "1b", 0.8745, 0.5, 0.2502], ["Ni", "1a", 0.1868, 0, 0.8753], ["Ni", "1a", 0.4401, 0, 0.3734], ["Ni", "1a", 0.6869, 0, 0.8717], ["Ni", "1a", 0.9326, 0, 0.3735], ["Ni", "1b", 0.0639, 0.5, 0.1308], ["Ni", "1b", 0.3183, 0.5, 0.626], ["Ni", "1b", 0.5668, 0.5, 0.1313], ["Ni", "1b", 0.8066, 0.5, 0.6217], ["Sn", "1a", 0.1254, 0, 0.2518], ["Sn", "1a", 0.3811, 0, 0.7505], ["Sn", "1a", 0.6267, 0, 0.2537], ["Sn", "1a", 0.8661, 0, 0.7447], ["Sn", "1b", 0.2527, 0.5, 0.0057], ["Sn", "1b", 0.5043, 0.5, 0.4978], ["Sn", "1b", 0.7501, 0.5, 0.0002], ["Sn", "1b", 0.9915, 0.5, 0.4966]], "relaxed_in": "r²SCAN", "starting_structure": "a calculated one from the Open Quantum Materials Database"}, "values": {"sites": {"Sn1": {"isomer_shift_mm_per_s": 1.51, "quadrupole_splitting_mm_per_s": 0.34, "Vzz_1e21_V_per_m2": -3.92, "asymmetry": 0.55, "Vzz_axis": "at 56° to its shortest bond (to Ni)"}, "Sn2": {"isomer_shift_mm_per_s": 1.51, "quadrupole_splitting_mm_per_s": 0.26, "Vzz_1e21_V_per_m2": -3.08, "asymmetry": 0.25, "Vzz_axis": "at 26° to its shortest bond (to Ni)"}, "Sn3": {"isomer_shift_mm_per_s": 1.5, "quadrupole_splitting_mm_per_s": -0.24, "Vzz_1e21_V_per_m2": 2.57, "asymmetry": 0.87, "Vzz_axis": "along b"}, "Sn4": {"isomer_shift_mm_per_s": 1.51, "quadrupole_splitting_mm_per_s": -0.24, "Vzz_1e21_V_per_m2": 2.77, "asymmetry": 0.42, "Vzz_axis": "towards a neighbouring Ni"}, "Sn5": {"isomer_shift_mm_per_s": 1.53, "quadrupole_splitting_mm_per_s": -0.2, "Vzz_1e21_V_per_m2": 2.31, "asymmetry": 0.56, "Vzz_axis": "at 54° to its shortest bond (to Ni)"}, "Sn6": {"isomer_shift_mm_per_s": 1.51, "quadrupole_splitting_mm_per_s": 0.25, "Vzz_1e21_V_per_m2": 2.59, "asymmetry": 0.98}, "Sn7": {"isomer_shift_mm_per_s": 1.53, "quadrupole_splitting_mm_per_s": -0.35, "Vzz_1e21_V_per_m2": 4.19, "asymmetry": 0.08, "Vzz_axis": "at 54° to its shortest bond (to Ni)"}, "Sn8": {"isomer_shift_mm_per_s": 1.53, "quadrupole_splitting_mm_per_s": -0.29, "Vzz_1e21_V_per_m2": 3.48, "asymmetry": 0.0, "Vzz_axis": "towards a neighbouring Ni"}}, "mean_isomer_shift_mm_per_s": 1.52}, "ground_state": {"method": "r²SCAN", "program": "dft", "energy_above_hull_meV_per_atom": 14, "magnetic_order": "none"}, "notes_on_the_results": {"notes": ["At Sn6 the asymmetry is so near 1 that the quadrupole splitting and Vzz have no sign.", "By Löwdin's projections, Sn1's valence shell holds 1.41 s and 3.31 p electrons, of which the p orbital along the axis of Vzz holds 1.10 electrons, and the two across it 1.10 each on average; Sn7's valence shell holds 1.39 s and 3.28 p electrons, of which the p orbital along the axis of Vzz holds 1.09 electrons, and the two across it 1.09 each on average; Sn8's valence shell holds 1.40 s and 3.29 p electrons, of which the p orbital along the axis of Vzz holds 1.08 electrons, and the two across it 1.10 each on average. These counts move charge from anions to cations, so they compare only between sites with like neighbours, and to about 0.03 electron. In our tests an imbalance of under 0.2 electron followed the gradient poorly. In a few test crystals an s electron was worth about +3.6 mm/s of shift, and a p electron −0.4."]}, "run_times": {"this_property": ["r²SCAN single point with electric field gradients (24 atoms, 100 k-points): 57 s on 16 vCPUs (AMD EPYC).", "r²SCAN single point (24 atoms, 100 k-points): 80 s on 16 vCPUs (AMD EPYC).", "Together these used 37 vCPU-minutes."]}}